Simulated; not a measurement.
{"formula": "KCu2RuBr8", "space_group": "P-1", "property": "magnetic ground state among collinear orders", "method": {"name": "r²SCAN+rVV10", "program": "dft", "known_error": "On insulators without a U in our tests, it told rightly whether a magnet has a net moment or is an antiferromagnet in 124 of 135, missed measured ordered moments by 0.4 μB on average, and gave an order to 9 of 22 that really have none. Its competing phases and elements may have used any of our builds. Put on one zero, their energies agreed within 0.13 meV per atom in nine of ten, but about one magnetic run in fifty ended in another state."}, "notes": ["The moments are spins alone, and a site's is that within a sphere whose radius is about 0.4 of its atom's shortest bond. That holds only a third to three quarters of a 4d or 5d ion's spin.", "A label such as Br2 counts that element's sites, in the structure's order.", "r²SCAN binds monovalent Cu in halides too weakly against divalent Cu and the metal, by 0.3 to 0.5 eV for each Cu atom in our tests against measurement. So it makes the real CuCl, CuBr and CuI unstable, and halides with less Cu too stable.", "Without a U, the gap in r²SCAN+rVV10 of a compound with moments on an open d shell can be several times too narrow."], "caution": "Some of these results are doubtful; see the notes after them.", "structure": {"cell": {"a": 6.295, "b": 6.767, "c": 8.524, "alpha": 70.73, "beta": 80.85, "gamma": 83.69}, "sites": [["K", "1a", 0, 0, 0], ["Cu", "2i", 0.4703, 0.5224, 0.81], ["Ru", "1g", 0, 0.5, 0.5], ["Br", "2i", 0.0806, 0.5074, 0.7796], ["Br", "2i", 0.1578, 0.839, 0.3664], ["Br", "2i", 0.3565, 0.3063, 0.4618], ["Br", "2i", 0.4949, 0.7774, 0.9503]], "relaxed_in": "r²SCAN+rVV10", "starting_structure": "a calculated one from the Alexandria database"}, "values": {"magnetic_order": "antiferromagnetic", "kind_of_order_is_decided_in_this_method": false, "net_moment_μB_per_formula_unit": 0.0, "site_moments_μB": {"Cu": [0.29, -0.29], "Ru": [1.3, -1.3], "Br2": [0.1, -0.1], "Br3": [0.05, -0.05], "Br4": [0.08, -0.08]}, "list_of_orders": [{"order": "the ground state's order (spins opposed in none of the Ru–Ru pairs at 6.29 Å, all at 6.77 Å and none at 8.52 Å)", "energy_meV_per_magnetic_atom": -19.9}, {"order": "spins opposed in all of the Ru–Ru pairs at 6.29 Å, all at 6.77 Å and all at 8.52 Å", "energy_meV_per_magnetic_atom": -13.5}, {"order": "parallel spins", "energy_meV_per_magnetic_atom": 0}, {"order": "spins opposed in all of the Ru–Ru pairs at 6.29 Å, none at 6.77 Å and all at 8.52 Å", "energy_meV_per_magnetic_atom": 6.3}]}, "ground_state": {"method": "r²SCAN+rVV10", "program": "dft", "energy_above_hull_meV_per_atom": 44}, "notes_on_the_results": {"notes": ["A second start reached a lower form with another magnetic state, so the kind of order isn't decided.", "By their coarse meshes of k-points, the list's energies can be several meV off.", "Started from a learned potential's guess instead, DFT relaxes the crystal into another form, with space group P-1 and 28.23 Å³ per atom, which is 5 meV per atom lower, and which the energy above the hull doesn't count. That form is ferrimagnetic, with moments of up to 0.82 μB within atomic spheres.", "Spins are parallel out to 6.29 Å, and opposed in all of the Ru–Ru pairs at 6.77 Å and in none at 8.52 Å. The spins form alternating (010) layers, 6.4 Å apart. With its spins parallel, the net moment is 3.00 μB per formula unit, which counts the spin outside the spheres too.", "This is the lowest state found from 24 collinear starts. The list's distances and energies, per Ru, are from rougher runs with fewer k-points, on the structure relaxed from parallel spins. With the full k-points, and relaxed only where that promised a gain, this state lies 20 meV per Ru below parallel spins. Relaxing this order promised next to no gain, so its structure is the one to which the parallel start relaxed. The list leaves out further states, from −1.2 up.", "The ground state leaves out spin–orbit coupling, which is strong on Ru, and can change or remove the moments, and with them the order and any gap."]}}